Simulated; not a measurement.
{"formula": "AgAlS2", "space_group": "I-42d", "property": "an insulator's gap by GW with its levels iterated, and r²SCAN's screening held", "method": {"name": "evGW₀, starting from the crystal as relaxed in r²SCAN", "program": "VASP 6.6.1; our DFT code", "as_run": ["evGW₀, by VASP on top of our DFT code's G₀W₀, on the structure that r²SCAN relaxed in our DFT code, without spin–orbit coupling or phonons. The levels in G are iterated, while the orbitals and the screening stay r²SCAN's."], "by_quantity": ["band gap, least direct gap: evGW₀"], "in_general": "The quasiparticle levels are put back into the Green's function until they reproduce themselves, while the orbitals and the screening stay r²SCAN's. That suits s and p semiconductors, and fails where r²SCAN's bands are poor. Spin–orbit coupling and phonons are left out. On nine simple solids it missed measured gaps, with phonons' effect removed, by 0.1 eV on average and 0.4 at worst. Those tests extrapolated the basis, where this calculation takes our DFT code's correction for it, and their errors needn't hold where compact d or f levels form a band edge. Our DFT code calculates the first step and VASP the further cycles. Our own scripts extrapolate the first step in k-points, apply our DFT code's correction for the incomplete basis, add the cycles' change, and interpolate onto denser bands."}, "notes": ["evGW₀, by VASP on top of our DFT code's G₀W₀, on the structure that r²SCAN relaxed in our DFT code, without spin–orbit coupling or phonons. The levels in G are iterated, while the orbitals and the screening stay r²SCAN's."], "caution": "Some of these results are doubtful; see the notes after them.", "structure": {"cell": {"a": 5.732, "c": 10.34}, "sites": [["Ag", "4a", 0, 0, 0], ["Al", "4b", 0, 0, 0.5], ["S", "8d", 0.2953, 0.25, 0.125]], "relaxed_in": "r²SCAN", "starting_structure": "a measured one from the Crystallography Open Database"}, "values": {"band_gap_by_evGW₀_in_eV": 3.85, "least_direct_gap_by_evGW₀_in_eV": 3.85}, "notes_on_the_results": {"notes": ["Band gap by evGW₀: 3.85 eV, direct, at Γ. Other k-points, in another valley or along a flat band, lie so near an edge in energy that whether the gap is direct is too close to tell. Taken at face value, the valence band is about as high at a point near k = (0.56, 0, 0) as at Γ. Here k is in the reciprocal axes of the conventional cell.", "Between the two edge states r²SCAN gives a gap of 2.52 eV, one step of GW from it gives 3.65 and evGW₀ gives 3.85.", "One step keeps only the share Z of the correction, 0.77 at the top and 0.81 at the bottom.", "Convergence: the first step is our DFT code's, extrapolated in its k-mesh, and with that program's own correction for its incomplete basis, which VASP's cycles lack. What the cycles add to it is VASP's, on 16 k-points with the screening cut off at 100 eV. The numerical error is about ±0.28 eV, its largest part from the first step. That error's share from the basis isn't measured for this crystal, but is taken as 40% of G₀W₀'s correction for it, and at least 0.25 eV, with more for the cycles.", "The compact d levels of Ag converge very slowly with the basis in GW, so where they form a band edge, the gap rests on our DFT code's correction for that basis, and may be off by a few tenths of an eV."], "on_the_method": {"caveats": ["The compact d levels of Ag converge very slowly with the basis in GW, so where they form a band edge, the gap rests on our DFT code's correction for that basis, and may be off by a few tenths of an eV.", "The numerical error is about ±0.28 eV, its largest part from the first step. That error's share from the basis isn't measured for this crystal, but is taken as 40% of G₀W₀'s correction for it, and at least 0.25 eV, with more for the cycles."], "uncertainty_of_the_calculation": {"band gap": "0.28 eV"}}}, "run_times": {"this_calculation": ["Our DFT code, G₀W₀@r²SCAN quasiparticle energies with their ground state, 2 runs (8 atoms, 420 bands, 100 eV screening cutoff): 15 s (16 k-points) and 26 s (32 k-points) on 4 vCPUs (Intel Xeon).", "Our DFT code, G₀W₀@r²SCAN quasiparticle energies without the basis correction, with their ground state (8 atoms, 32 k-points, 420 bands, 100 eV screening cutoff): 32 s on 4 vCPUs (Intel Xeon).", "Our DFT code, G₀W₀@r²SCAN quasiparticle energies with the basis correction, with their ground state (8 atoms, 32 k-points, 257 bands, 101 eV screening cutoff): 1.9 min on 4 vCPUs (Intel Xeon).", "Our DFT code, r²SCAN single point with band energies (8 atoms, 75 k-points, bands at 5 k-points): 7 s on 4 vCPUs (Intel Xeon)."]}}